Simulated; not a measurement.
{"series": "Sb through openings in monolayer 1H-TaS₂", "what_changes": "the opening", "about": "These values are gathered from the members' own records, and the series may have further members that aren't given here. A pair of members is compared in the methods that have both. The methods disagree on it if two put it in opposite orders, each by more than any stated margin, and it's otherwise too close to tell if one is within that margin. Signs are counted likewise. A percentage is null where the mean size is within the margin. Agreement between methods doesn't show that they're right.", "quantities": [{"quantity": "the barrier for one neutral atom to pass through, from where it lands on the upper face (0 where it falls into the opening; a low one can hide a deep trap, as it leaves out the energy to get away), in eV", "methods_and_checks": ["Plane-wave PAW DFT in our DFT code, on a neutral, free-standing sheet. r²SCAN+rVV10 (in TaS₂ and NbS₂, rev-vdW-DF2) relaxed the minima and paths, which the learned potential PET-MAD-S 1.6 proposed, and the other functionals are single points at its structures. The barriers are unchecked, as we found no measured one for a metal's passage through a known opening. Against related measurements, mostly on supported sheets or bulk crystals, r²SCAN+rVV10 missed two of our marks. Taking a top under the free atom's energy plus 0.3 eV as passable, it gave 4 of 5 reported outcomes (3 of them inferred with DFT's help), but not the only one that was blocked, Au at bilayer silica. For K on graphene it gave a binding 46% (0.46 eV) stronger, and a height just over 7% lower, than those on graphite, against marks of 25% and 7%. It met our marks on 6 bond lengths in graphene's holes (1.2% off on average; 4 are EXAFS fits of N-doped carbon powders) and on adatoms' sites and magnetism (5 of 6 right, but not Co's site). The search can miss a lower path or minimum. A second one, with other random starts and twice the effort, moved 5 of 58 random cases' barriers by over 0.1 eV: one down by 0.4 eV (53%), and four up by 8 to 14%. Another learned potential led DFT to a barrier over 0.1 eV lower in 2 of 27 (by 4 to 5%), and to such a deeper minimum in 1 of 28 (by 7% of its binding). Cells about twice as large moved 10 barriers by 0.05 eV on average (1.5% of their mean, but 45% of the smallest), and their binding energies by up to 7%, though the cases that depend most on the k-mesh weren't among them. In 4 cases VASP, on the same structures, differed by up to 0.02 eV in the barrier (at most 8%) and up to 0.13 eV in the binding energy (29% of that one)."], "members": [{"member": "O in place of one S of the upper face", "rev-vdW-DF2": 4.37, "r²SCAN+rVV10": 4.53, "RPBE": 4.24}, {"member": "no defect", "rev-vdW-DF2": 4.98, "r²SCAN+rVV10": 5.12, "RPBE": 4.99}, {"member": "one S vacancy in the upper face", "rev-vdW-DF2": 3.98, "r²SCAN+rVV10": 3.87, "RPBE": 4.13}, {"member": "one Ta vacancy", "note": "A trap lies on the path, out of which the atom has to climb about 1.2 eV in rev-vdW-DF2, more than the barrier from above. In rev-vdW-DF2 the opening holds the atom 2.1 eV more tightly than the perfect sheet does, so getting away costs more than passing.", "rev-vdW-DF2": 0.97, "r²SCAN+rVV10": 1.13, "RPBE": 1.13}, {"member": "two S vacancies, one in each face and as close as they can be", "rev-vdW-DF2": 1.03, "r²SCAN+rVV10": 0.76, "RPBE": 1.38}], "agreement": {"margin": 0.1, "all methods": {"on_each_member's_sign": {"agree": 5, "disagree": 0}, "on_each_pair's_order": {"agree": 9, "disagree": 1}}, "r²SCAN+rVV10 against rev-vdW-DF2": {"on_each_member's_sign": {"agree": 5, "disagree": 0}, "on_each_pair's_order": {"agree": 9, "disagree": 0, "too_close_to_tell": 1}, "mean_difference": 0.016, "mean_absolute_difference_as_percent_of_the_mean_size": 5.5, "mean_absolute_difference_in_changes_between_members_as_percent_of_their_mean_size": 9.9}, "RPBE against rev-vdW-DF2": {"on_each_member's_sign": {"agree": 5, "disagree": 0}, "on_each_pair's_order": {"agree": 9, "disagree": 0, "too_close_to_tell": 1}, "mean_difference": 0.108, "mean_absolute_difference_as_percent_of_the_mean_size": 5.2, "mean_absolute_difference_in_changes_between_members_as_percent_of_their_mean_size": 9.8}}}, {"quantity": "the atom's binding energy in the deepest minimum that was found at the opening with the sheet's atoms in their places, from the free atom (positive where it binds), in eV", "methods_and_checks": ["Plane-wave PAW DFT in our DFT code, on a neutral, free-standing sheet. r²SCAN+rVV10 (in TaS₂ and NbS₂, rev-vdW-DF2) relaxed the minima and paths, which the learned potential PET-MAD-S 1.6 proposed, and the other functionals are single points at its structures. The barriers are unchecked, as we found no measured one for a metal's passage through a known opening. Against related measurements, mostly on supported sheets or bulk crystals, r²SCAN+rVV10 missed two of our marks. Taking a top under the free atom's energy plus 0.3 eV as passable, it gave 4 of 5 reported outcomes (3 of them inferred with DFT's help), but not the only one that was blocked, Au at bilayer silica. For K on graphene it gave a binding 46% (0.46 eV) stronger, and a height just over 7% lower, than those on graphite, against marks of 25% and 7%. It met our marks on 6 bond lengths in graphene's holes (1.2% off on average; 4 are EXAFS fits of N-doped carbon powders) and on adatoms' sites and magnetism (5 of 6 right, but not Co's site). The search can miss a lower path or minimum. A second one, with other random starts and twice the effort, moved 5 of 58 random cases' barriers by over 0.1 eV: one down by 0.4 eV (53%), and four up by 8 to 14%. Another learned potential led DFT to a barrier over 0.1 eV lower in 2 of 27 (by 4 to 5%), and to such a deeper minimum in 1 of 28 (by 7% of its binding). Cells about twice as large moved 10 barriers by 0.05 eV on average (1.5% of their mean, but 45% of the smallest), and their binding energies by up to 7%, though the cases that depend most on the k-mesh weren't among them. In 4 cases VASP, on the same structures, differed by up to 0.02 eV in the barrier (at most 8%) and up to 0.13 eV in the binding energy (29% of that one)."], "members": [{"member": "O in place of one S of the upper face", "note": "In rev-vdW-DF2 a minimum away from the opening lies 0.07 eV deeper.", "rev-vdW-DF2": 2.43, "r²SCAN+rVV10": 1.96, "RPBE": 1.6}, {"member": "no defect", "rev-vdW-DF2": 2.46, "RPBE": 1.57}, {"member": "one S vacancy in the upper face", "rev-vdW-DF2": 2.88, "r²SCAN+rVV10": 2.48, "RPBE": 2.02}, {"member": "one Ta vacancy", "rev-vdW-DF2": 4.53, "r²SCAN+rVV10": 4.34, "RPBE": 3.66}, {"member": "two S vacancies, one in each face and as close as they can be", "rev-vdW-DF2": 3.32, "r²SCAN+rVV10": 3.06, "RPBE": 2.35}]}]}